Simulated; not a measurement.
{"formula": "Ni2(O3)(SO4)", "space_group": "Pmn2_1", "property": "electronic permittivity and Born charges", "method": {"name": "HSE06 perturbation theory, with the ions held, on the structure from r²SCAN+U (U = 2.4 eV on Ni), in its magnetic order and averaged over that order's domains", "program": "dft", "known_error": "In our tests of HSE06 on 15 magnetic insulators, beside four in which it gave no value or didn't finish, the electronic permittivity was typically 6% from the measured one, and no crystal's mean error was much over 10%, except in two compounds of Eu, whose values were 20 and 51% too high."}, "notes": ["The indices and the reflectance, at normal incidence, hold well below the gap and above the vibrations, and the polarisability is by Clausius and Mossotti's relation. A single permittivity is a mean over directions, and the single index and the reflectance follow from the mean electronic permittivity. The principal indices are listed lowest first, and the birefringence is their spread.", "Tensors have x along a and y in the plane of a and b, and a Born tensor is that of the atom at its site's listed position, with a row for each direction of the field. An element's sites are numbered in the structure's order.", "The structure's stability wasn't tested in HSE06.", "The remaining notes are on the crystal's structure and ground state.", "In our tests on oxides of divalent Mn or Ni, the gap in r²SCAN with a U was mostly too narrow, by up to 1.8 eV.", "r²SCAN+U can choose the wrong magnetic order, or give one to a crystal that really has none."], "structure": {"cell": {"a": 8.008, "b": 6.266, "c": 4.122}, "sites": [["Ni", "4b", 0.1944, 0.1721, 0], ["S", "2a", 0, 0.5928, 0.1722], ["O", "2a", 0, 0.0022, 0.4001], ["O", "2a", 0, 0.3707, 1.0143], ["O", "2a", 0, 0.7576, 0.9254], ["O", "4b", 0.1526, 0.596, 0.3716], ["O", "4b", 0.1546, 0.1009, 0.5102]], "relaxed_in": "r²SCAN+U (U = 2.4 eV on Ni)", "starting_structure": "a calculated one from the Open Quantum Materials Database"}, "values": {"electronic_permittivity": 3.43, "refractive_index": 1.85, "principal_refractive_indices": [1.8, 1.813, 1.943], "birefringence": 0.143, "reflectance_below_the_gap": 0.089, "electronic_polarisability_Å3_per_formula_unit": 11.1, "electronic_permittivity_tensor": [[3.78, 0, 0], [0, 3.24, 0], [0, 0, 3.29]], "born_charges_e": [{"site": "Ni", "mean": 2.33, "tensor": [[2.34, -0.13, -0.27], [-0.22, 2.24, -0.12], [-0.37, -0.15, 2.42]]}, {"site": "S", "mean": 4.03, "tensor": [[4.07, 0, 0], [0, 4.46, 0.44], [0, 0.11, 3.57]]}, {"site": "O1", "mean": 0.02, "tensor": [[0.69, 0, 0], [0, -0.16, 0.05], [0, 0.19, -0.47]]}, {"site": "O2", "mean": -1.78, "tensor": [[-1.43, 0, 0], [0, -2.86, -0.7], [0, -0.67, -1.05]]}, {"site": "O3", "mean": -1.49, "tensor": [[-1.16, 0, 0], [0, -1.85, 0.55], [0, 0.43, -1.46]]}, {"site": "O4", "mean": -1.56, "tensor": [[-2.16, -0.28, -0.74], [-0.42, -1.23, -0.27], [-0.68, -0.17, -1.3]]}, {"site": "O5", "mean": -1.16, "tensor": [[-1.27, 0.08, -0.18], [0.14, -0.8, 0.05], [0.05, -0.01, -1.42]]}]}, "ground_state": {"method": "r²SCAN+U", "program": "dft", "energy_above_hull_meV_per_atom": 243, "magnetic_order": "antiferromagnetic"}, "run_times": {"this_property": ["HSE06 single point (40 atoms, 16 k-points, spin-polarised): 97 s on 16 vCPUs (AMD EPYC).", "HSE06 DFPT permittivity and Born charges with their ground state (40 atoms, 16 k-points, further k-points of its own for the field's response, spin-polarised): 8.8 min on 32 vCPUs (AMD EPYC).", "Together these used 5.1 vCPU-hours."]}}